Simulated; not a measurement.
{"formula": "Sn3B4O9", "space_group": "P2_1/c", "property": "effective masses", "method": {"name": "r²SCAN without spin–orbit coupling or phonons, as the bare bands' conductivity masses, averaged over each edge's carriers at 300 K", "program": "The DFT code and BoltzTraP2 26.3.1", "known_error": "In our tests against HSE06 with spin–orbit coupling, r²SCAN's mean masses were 8% off for the electrons of 12 semiconductors and 13% off for the holes of nine, which were mostly too light."}, "notes": ["A carrier's mass is the harmonic mean over directions.", "The distance to the next band is the least at one k-point, among the states within 0.1 eV of the edge.", "The remaining notes are on the crystal's structure and ground state.", "The gap in r²SCAN is typically 20 to 30% too narrow, by our tests."], "structure": {"cell": {"a": 7.689, "b": 12.157, "c": 10.762, "beta": 122.63}, "sites": [["Sn", "4e", 0.0258, 0.1465, 0.3688], ["Sn", "4e", 0.2985, 0.1126, 0.8426], ["Sn", "4e", 0.3503, 0.6676, 0.9501], ["B", "4e", 0.0415, 0.2107, 0.1126], ["B", "4e", 0.2427, 0.0415, 0.1538], ["B", "4e", 0.2967, 0.6733, 0.6441], ["B", "4e", 0.3793, 0.2196, 0.1251], ["O", "4e", 0.0475, 0.7423, 0.8078], ["O", "4e", 0.0828, 0.0951, 0.151], ["O", "4e", 0.0926, 0.7294, 0.548], ["O", "4e", 0.2402, 0.2305, 0.6647], ["O", "4e", 0.2677, 0.5667, 0.6882], ["O", "4e", 0.3027, 0.2481, 0.4699], ["O", "4e", 0.378, 0.0995, 0.1328], ["O", "4e", 0.4014, 0.6761, 0.5663], ["O", "4e", 0.4068, 0.7388, 0.7863]], "relaxed_in": "r²SCAN", "starting_structure": "a calculated one from the Open Quantum Materials Database"}, "values": {"electron_mass_mₑ": 1.4, "electron_masses_by_direction_mₑ": {"along b": 1.0, "at 2° from c": 1.1, "at 2° from the normal to the bc plane": 3.6}, "electron_density_of_states_mass_mₑ": 1.9, "effective_density_of_conduction_states_at_300_K_per_cm3": 6.8e+19, "conduction_bottom_at": "Γ", "distance_to_the_next_conduction_band_eV": 0.14, "hole_mass_mₑ": 1.4, "hole_masses_by_direction_mₑ": {"along b": 0.78, "at 20° from the normal to the bc plane": 1.7, "at 20° from c": 3.9}, "hole_density_of_states_mass_mₑ": 1.6, "effective_density_of_valence_states_at_300_K_per_cm3": 5.2e+19, "valence_top_at": "Γ", "distance_to_the_next_valence_band_eV": 0.23}, "ground_state": {"method": "r²SCAN", "program": "dft", "energy_above_hull_meV_per_atom": 0, "magnetic_order": "none"}, "run_times": {"this_property": ["r²SCAN single point with band energies, 7 runs (64 atoms, 12 k-points): from 11 s (bands at 2 k-points) to 3.9 min (bands at 320 k-points) on 16 vCPUs (AMD EPYC), summing to 11 min.", "BoltzTraP2, band interpolation and Boltzmann transport (64 atoms, 7 bands, 480 irreducible k-points): 6 s on 4 vCPUs (Intel Xeon).", "Together these used 2.9 vCPU-hours."]}}